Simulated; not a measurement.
{"material": "Al(111) on TaSi₂(10−11) (C40 structure)", "family": "metal films on silicides and a germanide", "design": {"metal": "Al(111)", "substrate": "TaSi2(10-11)"}, "interface": "Al(111) on TaSi₂(10−11) (C40 structure)", "metal_structure": "fcc", "model": "A clean film on a clean face, at 0 K. It is strained to a common cell with at least six of its atoms to a layer, and never to a smaller one or a multiple of that, even where the two lattices match, so it usually meets the face at many different sites. The work of adhesion is the work to part them, or twice the metal's surface energy if that is less. The contact angle follows from it by the Young–Dupré equation.", "method": "r²SCAN+rVV10 with PAW at 450 eV, in the DFT code. The learned potential PET-MAD searched for the face's reconstruction and the film's placing, and DFT relaxed the lowest that it found, with the ceramic's lower half held and the film's outer layers rigid. There is no dipole correction. Each material's crystal and surface energy, and an insulator's band edges, were calculated once beforehand, and aren't among this design's timed runs.", "check_against_measurements": {"summary": "No measurement of wetting was found for these crystals, so the values are unchecked. On insulating oxides and halides, the same method's changes were 0.73 J/m² off, against 0.84 for predicting none.", "properties": {}}, "known_limit": "The work to part is the strained film's, while the metal's surface energy is the unstrained one. The contact angle, the cap on the work of adhesion and any interface energy therefore mix the two, and may be biased where the strain changes the film's area by over 5%, as it does in this cell. The size of that bias wasn't calculated.", "caution": "Some of these results are doubtful; see the notes after them.", "work_of_adhesion_J_per_m2": 2.06, "work_to_part_J_per_m2": 2.52, "work_to_part_before_sides_relax_J_per_m2": 3.01, "work_to_part_by_PET_MAD_J_per_m2": 2.35, "given_back_as_sides_relax_J_per_m2": {"film": 0.36, "ceramic": 0.13}, "contact_angle_degrees": 0, "metal_surface_energy_J_per_m2": 1.03, "ceramic_surface_energy_mean_of_both_faces_J_per_m2": 2.44, "first_layer_above_highest_ceramic_atom_angstrom": 1.73, "first_layer_to_nearest_ceramic_atom": {"Al–Si": {"least_angstrom": 2.46, "mean_angstrom": 2.78, "film_atoms": 12, "film_atoms_near_the_least": 9, "near_means_within_angstrom": 0.35}, "Al–Ta": {"least_angstrom": 2.68, "mean_angstrom": 2.98, "film_atoms": 12, "film_atoms_near_the_least": 8, "near_means_within_angstrom": 0.35}}, "in_the_top_angstrom_of_a_cell_of_the_bare_face": "2 Si and 1 Ta", "area_angstrom2": 73.9, "film_principal_strains": [-0.0412, -0.0686], "angle_as_laid_between_film_shortest_in_plane_bond_and_face_shortest_repeat_degrees": 14.0, "k_mesh": [3, 3, 1], "crystals": ["TaSi₂ is indexed in P6422, with a = 4.767 Å, c = 6.556 Å, as DFT relaxed it. It started from the Crystallography Open Database's entry 1532207, which PET-MAD relaxed first."], "structure_relaxed_by_PET_MAD": {"cell_angstrom": [[-6.704, -4.556, 0.0], [2.803, -9.112, 0.0], [0.0, 0.0, 29.863]], "elements": ["Si", "Si", "Si", "Si", "Si", "Si", "Si", "Si", "Ta", "Ta", "Ta", "Ta", "Ta", "Ta", "Si", "Si", "Si", "Si", "Si", "Si", "Si", "Si", "Si", "Si", "Si", "Si", "Ta", "Ta", "Ta", "Ta", "Ta", "Ta", "Si", "Si", "Si", "Si", "Si", "Si", "Si", "Si", "Si", "Si", "Si", "Si", "Ta", "Ta", "Ta", "Ta", "Ta", "Ta", "Si", "Si", "Si", "Si", "Al", "Al", "Al", "Al", "Al", "Al", "Al", "Al", "Al", "Al", "Al", "Al", "Al", "Al", "Al", "Al", "Al", "Al", "Al", "Al", "Al", "Al", "Al", "Al", "Al", "Al", "Al", "Al", "Al", "Al", "Al", "Al", "Al", "Al", "Al", "Al", "Al", "Al", "Al", "Al", "Al", "Al", "Al", "Al", "Al", "Al", "Al", "Al"], "positions_angstrom": [[0.242, -3.622, 5.619], [1.643, -8.178, 5.619], [-1.694, -4.965, 5.5], [-0.292, -9.521, 5.5], [-5.029, -3.959, 6.242], [-3.627, -8.515, 6.242], [-2.463, -2.119, 6.922], [-1.061, -6.675, 6.922], [-0.082, -1.247, 6.799], [1.32, -5.803, 6.799], [-2.145, -10.603, 7.307], [-3.546, -6.047, 7.307], [-1.096, -4.055, 8.021], [0.306, -8.611, 8.021], [-3.916, -12.428, 7.916], [-5.317, -7.872, 7.916], [-3.64, -3.614, 8.404], [-2.238, -8.169, 8.404], [-3.984, -9.892, 9.058], [-5.385, -5.336, 9.058], [-1.108, -1.497, 9.158], [0.293, -6.053, 9.158], [-0.751, -10.197, 9.733], [-2.153, -5.642, 9.733], [0.304, -3.706, 10.234], [1.706, -8.262, 10.234], [-2.53, -11.999, 10.262], [-3.931, -7.443, 10.262], [-2.182, -3.17, 10.837], [-0.777, -7.718, 10.843], [0.295, -1.142, 11.448], [1.688, -5.708, 11.454], [-2.523, -9.551, 11.451], [-3.916, -4.998, 11.464], [0.601, -9.794, 11.96], [-0.82, -5.234, 11.958], [-1.189, -11.513, 12.536], [-2.598, -6.968, 12.562], [-3.62, -12.263, 12.618], [-5.017, -7.684, 12.61], [-0.784, -2.75, 13.162], [0.634, -7.304, 13.221], [-3.574, -9.802, 13.812], [-4.984, -5.258, 13.834], [-2.562, -4.522, 13.737], [-1.155, -9.085, 13.69], [1.993, -9.334, 14.389], [0.615, -4.788, 14.297], [-2.217, -11.868, 14.868], [-3.621, -7.347, 14.95], [-2.559, -2.079, 14.81], [-1.166, -6.604, 14.754], [0.531, -2.343, 15.18], [2.008, -6.844, 15.286], [-5.162, -18.013, 16.318], [-5.223, -15.356, 17.105], [-5.63, -12.826, 17.172], [-2.943, -19.195, 17.179], [-2.894, -16.532, 17.49], [-3.048, -13.779, 16.759], [-3.217, -11.176, 17.374], [-0.612, -17.694, 17.466], [-7.38, -19.439, 17.245], [-7.452, -16.819, 17.19], [-7.907, -14.207, 16.396], [-5.166, -20.767, 17.283], [-5.894, -19.431, 19.643], [-6.023, -16.784, 19.624], [-6.187, -14.138, 19.582], [-3.525, -20.587, 19.626], [-3.675, -17.938, 19.684], [-3.808, -15.251, 19.671], [-3.952, -12.634, 19.491], [-1.295, -19.082, 19.722], [-1.409, -16.383, 19.726], [-1.574, -13.737, 19.581], [-8.393, -15.645, 19.645], [-5.739, -22.11, 19.69], [-6.594, -20.814, 22.059], [-6.737, -18.156, 22.059], [-6.879, -15.498, 22.059], [-7.021, -12.841, 22.059], [-4.36, -19.295, 22.059], [-4.502, -16.637, 22.059], [-4.644, -13.98, 22.059], [-4.786, -11.322, 22.059], [-2.125, -17.776, 22.059], [-2.268, -15.119, 22.059], [-2.41, -12.461, 22.059], [-2.552, -9.804, 22.059], [-5.2, -18.029, 24.363], [-5.342, -15.372, 24.363], [-5.484, -12.714, 24.363], [-2.823, -19.168, 24.363], [-2.965, -16.511, 24.363], [-3.107, -13.853, 24.363], [-3.249, -11.196, 24.363], [-0.588, -17.65, 24.363], [-7.434, -19.548, 24.363], [-7.576, -16.89, 24.363], [-7.718, -14.233, 24.363], [-5.057, -20.687, 24.363]]}, "structure_relaxed_by_DFT": {"cell_angstrom": [[-6.704, -4.556, 0.0], [2.803, -9.112, 0.0], [0.0, 0.0, 29.863]], "elements": ["Si", "Si", "Si", "Si", "Si", "Si", "Si", "Si", "Ta", "Ta", "Ta", "Ta", "Ta", "Ta", "Si", "Si", "Si", "Si", "Si", "Si", "Si", "Si", "Si", "Si", "Si", "Si", "Ta", "Ta", "Ta", "Ta", "Ta", "Ta", "Si", "Si", "Si", "Si", "Si", "Si", "Si", "Si", "Si", "Si", "Si", "Si", "Ta", "Ta", "Ta", "Ta", "Ta", "Ta", "Si", "Si", "Si", "Si", "Al", "Al", "Al", "Al", "Al", "Al", "Al", "Al", "Al", "Al", "Al", "Al", "Al", "Al", "Al", "Al", "Al", "Al", "Al", "Al", "Al", "Al", "Al", "Al", "Al", "Al", "Al", "Al", "Al", "Al", "Al", "Al", "Al", "Al", "Al", "Al", "Al", "Al", "Al", "Al", "Al", "Al", "Al", "Al", "Al", "Al", "Al", "Al"], "positions_angstrom": [[0.242, -3.622, 5.619], [1.643, -8.178, 5.619], [-1.694, -4.965, 5.5], [-0.292, -9.521, 5.5], [-5.029, -3.959, 6.242], [-3.627, -8.515, 6.242], [-2.463, -2.119, 6.922], [-1.061, -6.675, 6.922], [-0.082, -1.247, 6.799], [1.32, -5.803, 6.799], [-2.145, -10.603, 7.307], [-3.546, -6.047, 7.307], [-1.096, -4.055, 8.021], [0.306, -8.611, 8.021], [-3.916, -12.428, 7.916], [-5.317, -7.872, 7.916], [-3.64, -3.614, 8.404], [-2.238, -8.169, 8.404], [-3.984, -9.892, 9.058], [-5.385, -5.336, 9.058], [-1.108, -1.497, 9.158], [0.293, -6.053, 9.158], [-0.751, -10.197, 9.733], [-2.153, -5.642, 9.733], [0.304, -3.706, 10.234], [1.706, -8.262, 10.234], [-2.53, -11.999, 10.262], [-3.931, -7.443, 10.262], [-2.173, -3.16, 10.853], [-0.769, -7.714, 10.862], [0.313, -1.143, 11.468], [1.696, -5.714, 11.475], [-2.514, -9.55, 11.45], [-3.899, -4.992, 11.488], [0.613, -9.784, 11.951], [-0.817, -5.224, 11.967], [-1.163, -11.492, 12.551], [-2.569, -6.947, 12.584], [-3.587, -12.279, 12.642], [-4.992, -7.703, 12.616], [-0.767, -2.714, 13.231], [0.655, -7.285, 13.288], [-3.547, -9.875, 13.775], [-4.959, -5.303, 13.843], [-2.53, -4.505, 13.801], [-1.132, -9.054, 13.675], [2.05, -9.307, 14.411], [0.645, -4.782, 14.278], [-2.142, -11.895, 14.905], [-3.594, -7.469, 14.926], [-2.533, -1.992, 14.878], [-1.141, -6.599, 14.914], [0.577, -2.344, 15.284], [2.05, -6.802, 15.364], [-4.996, -17.741, 16.343], [-5.087, -15.159, 17.136], [-5.65, -12.573, 17.356], [-2.667, -18.757, 17.086], [-2.527, -15.98, 17.614], [-3.123, -13.452, 16.932], [-3.11, -10.878, 17.425], [-0.398, -17.358, 17.637], [-7.336, -18.908, 16.442], [-7.354, -16.421, 17.313], [-7.865, -13.836, 16.35], [-5.053, -20.252, 17.522], [-5.801, -19.211, 19.935], [-5.926, -16.593, 19.802], [-6.06, -13.944, 19.769], [-3.385, -20.36, 19.806], [-3.562, -17.725, 19.592], [-3.7, -15.06, 19.886], [-3.785, -12.445, 19.63], [-1.175, -18.88, 19.848], [-1.296, -16.206, 19.976], [-1.432, -13.665, 19.218], [-8.289, -15.477, 19.826], [-5.605, -21.9, 19.872], [-6.477, -20.601, 22.237], [-6.619, -17.944, 22.237], [-6.761, -15.286, 22.237], [-6.903, -12.628, 22.237], [-4.242, -19.082, 22.237], [-4.384, -16.425, 22.237], [-4.527, -13.767, 22.237], [-4.669, -11.11, 22.237], [-2.008, -17.564, 22.237], [-2.15, -14.906, 22.237], [-2.292, -12.249, 22.237], [-2.434, -9.591, 22.237], [-5.082, -17.817, 24.54], [-5.224, -15.159, 24.54], [-5.366, -12.502, 24.54], [-2.705, -18.956, 24.54], [-2.848, -16.298, 24.54], [-2.99, -13.641, 24.54], [-3.132, -10.983, 24.54], [-0.471, -17.437, 24.54], [-7.317, -19.336, 24.54], [-7.459, -16.678, 24.54], [-7.601, -14.02, 24.54], [-4.94, -20.474, 24.54]]}, "work_of_adhesion_is_capped": "The calculated work to part is larger than the metal's own work of cohesion, so the work of adhesion is the latter. The work to part is the interface's, and a margin of under about 0.1 J/m² doesn't settle which would break first.", "notes_on_the_results": {"warnings": ["The first layer has been pulled out of shape. For 1 of its 12 Al, the nearest atom of the film's other layers is 3.71 Å away, against 2.76 Å as it was laid. Parting the film just behind that layer wasn't calculated."]}, "run_times": ["search of a film's placings with PET-MAD (102 atoms): 147 s on 16 vCPUs (AMD EPYC).", "r²SCAN+rVV10 relaxation of a slab, 5 runs (48 to 102 atoms): 38 to 337 s each on 16 vCPUs (AMD EPYC, Intel Xeon)."]}